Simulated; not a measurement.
{"material": "amorphous Al₇₅Mg₁₉La₆ oxide", "nominal_atomic_percent": {"Al": 31.19, "La": 2.49, "Mg": 7.9, "O": 58.42}, "how_its_cells_were_made": "The learned potential PET-MAD-S 1.6 cooled 6 melts of about 101 atoms (starting temperature 3100 to 3400 K) at 67 to 75 K/ps, with its pressure corrected to DFT's, to 45% of their starting temperature, and then to 300 K in a few ps. VASP, in r²SCAN+rVV10 without spin, then relaxed each glass's atoms and volume at 0 K. Springs kept the hot anions from pairing. So fast a quench leaves more disorder than a real glass has, and the composition may really crystallise or unmix.", "cell": "Number 2 of 6. One cell's values scatter about the glass's.", "atoms_in_the_cell": {"Al": 32, "La": 2, "Mg": 8, "O": 59}, "structure": {"method": "A learned potential's quench, last relaxed in r²SCAN+rVV10 by our DFT code.", "cubic_cell_side_angstrom": 10.554, "positions_angstrom": {"Al": [[4.53, 0.32, 3.34], [0.99, 9.51, 5.0], [4.62, 9.77, 8.89], [2.28, 6.96, 4.54], [5.34, 3.0, 2.47], [6.06, 0.04, 6.02], [9.11, 7.56, 10.2], [7.55, 0.72, 3.37], [2.1, 1.48, 1.74], [3.49, 9.34, 1.35], [0.5, 2.77, 7.39], [3.42, 10.01, 6.07], [3.08, 7.39, 7.51], [4.84, 2.97, 5.34], [10.41, 1.03, 3.17], [8.03, 6.35, 5.07], [6.47, 9.54, 0.84], [5.4, 5.82, 3.69], [8.9, 9.61, 5.67], [6.25, 6.5, 1.11], [8.51, 2.52, 9.04], [2.53, 4.74, 6.69], [8.89, 5.91, 2.06], [10.46, 10.04, 7.85], [5.58, 5.66, 6.69], [5.68, 7.04, 9.18], [6.05, 3.98, 10.26], [3.32, 3.23, 0.06], [0.81, 7.55, 2.21], [2.23, 2.08, 4.84], [8.06, 8.3, 3.11], [7.39, 10.23, 8.66]], "La": [[0.56, 4.97, 9.97], [0.02, 4.44, 4.17]], "Mg": [[8.54, 2.97, 1.43], [5.88, 2.54, 7.94], [2.08, 0.55, 9.18], [8.29, 5.25, 7.97], [1.71, 8.23, 10.03], [3.13, 5.9, 1.93], [0.06, 6.88, 7.12], [9.84, 0.05, 0.2]], "O": [[0.52, 9.69, 9.43], [5.7, 3.97, 6.64], [7.74, 9.84, 2.26], [4.72, 3.04, 9.57], [8.35, 9.24, 10.11], [9.49, 6.6, 8.79], [0.6, 1.09, 7.85], [2.77, 8.32, 6.01], [0.18, 7.33, 0.45], [5.58, 5.63, 10.16], [7.49, 1.39, 8.25], [6.0, 7.97, 0.12], [3.11, 3.48, 5.66], [9.81, 4.5, 1.55], [5.45, 3.96, 3.94], [6.0, 10.42, 9.92], [9.69, 3.52, 8.19], [10.08, 10.37, 4.43], [9.55, 7.53, 2.58], [4.78, 9.94, 4.93], [8.47, 5.34, 3.68], [2.03, 1.99, 10.55], [9.17, 5.74, 6.22], [3.8, 6.45, 3.97], [1.46, 5.89, 5.78], [1.26, 2.2, 3.25], [8.31, 8.13, 4.86], [2.5, 7.88, 1.39], [3.85, 5.88, 7.04], [3.28, 9.77, 10.21], [3.44, 10.49, 7.76], [2.06, 0.3, 5.33], [1.65, 7.06, 8.42], [6.63, 6.46, 7.84], [1.7, 3.94, 8.0], [6.79, 7.15, 2.73], [3.77, 2.68, 1.69], [7.36, 3.85, 9.13], [8.74, 9.88, 7.45], [5.05, 5.54, 1.98], [6.28, 6.24, 5.2], [6.06, 9.69, 7.54], [6.0, 1.36, 2.96], [1.37, 6.0, 3.0], [0.65, 2.75, 5.65], [0.48, 0.39, 1.68], [3.88, 1.79, 4.19], [2.59, 4.81, 0.32], [0.11, 8.9, 6.43], [4.33, 7.99, 8.58], [2.97, 0.1, 2.42], [8.04, 6.41, 0.59], [6.62, 3.42, 1.27], [8.86, 1.85, 3.05], [1.35, 8.33, 3.81], [7.53, 0.09, 5.04], [9.08, 1.83, 10.51], [5.11, 9.59, 2.01], [5.38, 1.58, 6.32]]}}, "density": {"method": "The volume that VASP's r²SCAN+rVV10 gave after the learned potential's quench.", "known_error": "It was 4% from the measured density (root mean square) in 45 oxide glasses and dense films.", "g_per_cm3": 3.22}, "thermal_conductivity": {"method": "Calculated by the harmonic theory of Allen and Feldman, in r²SCAN+rVV10 without spin, by our plane-wave PAW DFT code. That relaxed the cell's atoms again at its volume, to 0.003 eV/Å, and found its force constants by perturbation theory, at 500 eV and Γ. They were interpolated to 4×4×4 wavevectors, with the long-ranged forces of the Born charges. A mode's diffusivity sums its couplings to the others by the heat flux, and we gave that sum's delta function a Gaussian's standard deviation of 1.4 meV, which is four spacings of the lower half of the modes. The modes have Bose–Einstein statistics, and the structure is frozen at every temperature. Anharmonicity, the long free paths of sound waves, any electrons' heat and a film's interfaces are left out.", "known_error": "It usually reads low, and it failed its check on films. For about 55 bulk oxide glasses at room temperature, it gave a median 0.8 of the measured value, and 0.65 to 1.1 for eight in ten. About a quarter of those were measured as diffusivities, which we multiplied by our own heat capacities. For 19 oxide and nitride films the median was 0.8 too, but that range was 0.5 to 1.6, and it predicted the changes between one laboratory's films no better than assuming none. In–Zn and In–Ga–Zn oxides read 0.45 to 0.75, and no oxide of Hf or Zr could be checked. Other temperatures are nearly unchecked, and the cold values can be much lower still, as Si₃N₄'s was at 100 K.", "at_300_k_w_per_m_k": 1.34, "along_x_y_and_z_at_300_k_w_per_m_k": [1.42, 1.14, 1.48], "by_temperature_w_per_m_k": {"100 K": 0.527, "150 K": 0.831, "200 K": 1.06, "250 K": 1.22, "300 K": 1.34, "400 K": 1.5, "500 K": 1.59, "600 K": 1.64}}, "dielectric_response": {"method": "Perturbation theory in r²SCAN+rVV10 by our DFT code, on a shifted 2×2×2 mesh, with the ions' part from the harmonic modes at Γ. One soft mode can dominate that part in a cell.", "known_error": "These weren't themselves checked against measurements. In 356 oxide cells both constants were a median 2% above those of a method in VASP, whose static constant erred by about 25% against measured oxides. That one was 1.6 to 1.8 times too high for five of nine films with much La or Zr, and only 0.4 to 0.6 of the four highest measured constants, those of Nb₂O₅, SrTa₂O₆, LaLuO₃ and a bismuth borate.", "electronic_dielectric_constant": 2.82, "static_dielectric_constant": 8.62, "mean_born_charges_e": {"Al": 2.67, "La": 3.76, "Mg": 1.99, "O": -1.85}}, "run_times": ["r²SCAN+rVV10 relaxation, perturbation theory with a field and Allen–Feldman sums in our DFT code (101 atoms): 402 s on 16 vCPUs (AMD EPYC)."]}